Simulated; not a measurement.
{"formula": "TaMo2O6", "space_group": "P4_2nm", "property": "magnetic ordering temperature, exchange couplings and magnons", "method": {"name": "r²SCAN+U (U = 2.7 eV on Mo) fit to collinear orders' energies, with a classical Monte Carlo", "program": "The DFT code and UppASD 6.0.2", "known_error": "On oxides and fluorides with a U it was mostly too low, and came within a quarter of the measured ordering temperature for 7 of 9 in our first test but only 1 of 11 in a second, where it gave 0.1 to 2 times the measured one, and it was far too high for a ferromagnetic iodide."}, "notes": ["The couplings are from the energies of collinear orders, with the relaxed crystal held. 21 runs were made, in cells of up to 36 atoms. The k-meshes have 54 to 100 points.", "The magnons are from linear spin-wave theory without anisotropy.", "The Curie–Weiss temperature is much rougher than an ordering temperature, and can have the wrong sign where couplings compete.", "A coupling's neighbours are the number of such pairs that an atom of its first site has, on average.", "With a U the couplings and magnons may still be too strong. Classical spins order too low, which can hide that in the temperature.", "An element's sites are numbered as they come in the structure.", "The values leave out spin–orbit coupling.", "The remaining notes are on the crystal's structure and ground state.", "The gap in r²SCAN+U may be too narrow, but a U on Mo or W can also open a gap in a crystal that is really a metal.", "r²SCAN+U can choose the wrong magnetic order, or give one to a crystal that really has none.", "With a U, an order of the d orbitals can distort a crystal far more than it really does."], "caution": "The crystal's structure or ground state is in some doubt; see the notes after the results.", "values": {"neel_temperature_K": 147, "mean_field_temperature_K": 274, "curie_weiss_temperature_K": 99, "model_keeps_the_order": true, "magnon_bandwidth_meV": 101, "fastest_magnon_speed_km_per_s": 9.9, "mean_spins_with_what_they_induce_μB": {"Mo1": 2.0, "Mo2": 3.0}, "chief_couplings": [{"pair": "Mo1–Mo2", "distance_Å": 3.11, "neighbours": 1, "spins": "opposed", "J_meV": -25.4}, {"pair": "Mo1–Mo2", "distance_Å": 3.72, "neighbours": 2, "spins": "parallel", "J_meV": 22.9}, {"pair": "Mo1–Mo2", "distance_Å": 3.72, "neighbours": 2, "spins": "parallel", "J_meV": 1.0}, {"pair": "Mo1–Mo2", "distance_Å": 5.69, "neighbours": 4, "spins": "opposed", "J_meV": 0.9}, {"pair": "Mo1–Mo2", "distance_Å": 6.29, "neighbours": 1, "spins": "opposed", "J_meV": -0.5}, {"pair": "Mo1–Mo2", "distance_Å": 7.42, "neighbours": 2, "spins": "opposed", "J_meV": -0.5}, {"pair": "Mo1–Mo1", "distance_Å": 4.76, "neighbours": 4, "spins": "parallel", "J_meV": 1.2}, {"pair": "Mo1–Mo1", "distance_Å": 5.78, "neighbours": 8, "spins": "opposed", "J_meV": 0.4}, {"pair": "Mo1–Mo1", "distance_Å": 6.74, "neighbours": 2, "spins": "parallel", "J_meV": -0.5}, {"pair": "Mo2–Mo2", "distance_Å": 4.76, "neighbours": 4, "spins": "parallel", "J_meV": 1.7}, {"pair": "Mo2–Mo2", "distance_Å": 5.78, "neighbours": 4, "spins": "opposed", "J_meV": 0.22}, {"pair": "Mo2–Mo2", "distance_Å": 6.74, "neighbours": 2, "spins": "parallel", "J_meV": -3.3}]}, "structure": {"cell": {"a": 4.763, "c": 9.396}, "sites": [["Ta", "2a", 0, 0, 0], ["Mo", "2a", 0, 0, 0.3331], ["Mo", "2a", 0, 0, 0.664], ["O", "4c", 0.1898, 0.1898, 0.1588], ["O", "4c", 0.2012, 0.2012, 0.8394], ["O", "4c", 0.2064, 0.2064, 0.4931]], "relaxed_in": "r²SCAN+U (U = 2.7 eV on Mo)", "starting_structure": "a calculated one from the Alexandria database"}, "ground_state": {"method": "r²SCAN+U", "program": "dft", "energy_above_hull_meV_per_atom": 15, "magnetic_order": "antiferromagnetic"}, "notes_on_the_results": {"notes": ["They are fitted to E = −Σ J e·e over pairs of unit vectors, so a positive J favours parallel spins. There are 14 couplings, out to 7.4 Å, which take in those of longer bonds. Of the couplings, 1 is too small to tell from none, and taken as none. The fit has no separate term for 2 bonds within that reach. The fit misses the energies by 0.12 meV per spin, where those energies span 76 meV per spin.", "All of one atom's couplings add up to: Mo1 +71.5, Mo2 +70.4 meV. In such a sum each counts as positive where it favours this order. In the model, parallel spins lie 21 meV per spin above this order, with the structure held.", "In the model this order is stable against every small turn, so no spiral, canting or other order lies lower.", "With the same couplings, quantum spins that all had one S would have mean-field and Curie–Weiss temperatures (S + 1)/S times as large as these classical ones. But the model's moments differ in size, and if the real spins do too, no such factor holds.", "The remaining notes are on the crystal's structure and ground state.", "The crystal's relaxation began in space group P4_2/mnm with 18 atoms in the primitive cell, and didn't keep that symmetry.", "A U works against bonds between atoms of Mo or W, and favours moments in their place: in our tests with r²SCAN, it removed the pairs of MoO₂'s measured structure, and took the real La₂Mo₂O₇ from 9 to 67 meV per atom above the hull. Here such atoms have moments and lie near enough to bond, so those moments, the structure and any gap may be false, and the crystal may seem more stable than it is."]}, "run_times": {"this_property": ["r²SCAN+U single point, 5 runs (18 atoms, 100 k-points, spin-polarised): 35 s to 1.9 min each on 4 vCPUs, summing to 6.7 min.", "r²SCAN+U single point, 16 runs (36 atoms, spin-polarised): from 22 s (75 k-points) to 2.4 min (54 k-points) on 16 vCPUs, summing to 13 min.", "UppASD, classical Heisenberg Monte Carlo temperature scan with the model's ground state and spin waves (4 spins and 48 couplings per cell, supercells of some thousands of spins): 22 s on 16 vCPUs (AMD EPYC).", "Together these used 4.1 vCPU-hours."]}}